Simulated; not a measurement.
{"material": "amorphous Sc₂Zr₂O₇ on GaN", "family": "amorphous insulators on GaN and silicon carbide", "design": {"channel": "GaN", "host": "Sc", "guest": "Zr", "share": 0.5, "nitrogen": 0}, "what": "band alignment of amorphous Sc₂Zr₂O₇ on GaN(0001)", "method": "The line-up is the mean of 10 stacks in r²SCAN, and the insulator's edges are the median of 6 vibrating cells in dielectric-dependent PBE0. All were quenched with the learned potential PET-MAD. The channel's edges are HSE06's, with spin–orbit coupling. The code is our DFT code, but for the channel's lattice and spin–orbit shift and the permittivity, which are VASP's. The interfaces are abrupt, with no interlayer. A stack has a gap if r²SCAN gives it over 0.3 eV at its one k-point. The others are averaged in, and the barriers are unsound if they are the majority. The optical permittivity is from r²SCAN in VASP.", "check_against_measurements": {"summary": "Barriers for holes were compared with 18 photoemission values from three groups, mostly of simple oxides on GaN. A change of insulator within one group's values was 0.63 eV off, against 1.03 eV for predicting no change, but among the metal oxides alone it was hardly better than predicting no change. Barriers for electrons failed the same check (1.6 eV off, no better than no change), and oxynitrides, the interface's own dipole and the other properties are unchecked.", "properties": {"barrier for holes": {"bar": "missed, with an error in a change of 0.63 eV, where 0.5 was allowed and predicting no change gives 1.03", "least_change_taken_as_resolved": "0.65 eV"}}, "failed": {"barrier for electrons": "an error in a change of 1.63 eV, against a bar of 0.50 and 1.60 for predicting no change"}}, "known_limit": "Against 12 measured cases on GaN and SiC, ten of this method's conduction edges were within about 0.8 eV, as often high as low. MgO's was about 3 eV too low, and that of an oxide of Al and Ti 1.5 eV too high. So a change in the barrier for electrons between insulators was no better than predicting none.", "caveats": ["By our own rule, a cell is partly crystallised if its cations' strongest Bragg peak is over half a perfect crystal's. Glassy ones have 0.15 to 0.4 of it, and some lie between.", "The hybrid's gaps of these glasses can miss those of real films by about 2 eV either way. Silica's is 9.9 eV against a measured 8.9 (Afanas'ev and Stesmans, 2000), and MgO's barriers on GaN are 2.3 eV for holes and 0.1 for electrons, against a measured 1.2 and 2.8 (Supardan and colleagues, 2019)."], "against_photoemission": "This very pair wasn't compared. In the check's ZrO₂ on GaN, the insulator's conduction edge over the channel's valence edge is 0.32 eV below one group's measured value, and the barrier for holes is 0.75 eV above one group's measured value. This design may miss by another amount.", "percent_of_stacks_with_a_gap": 100.0, "channel_gap_ev": 3.154, "values": {"electron_barrier_ev": 1.625, "hole_barrier_ev": 1.017, "insulator_gap_ev": 5.796, "density_g_cm3": 4.495, "optical_permittivity": 4.318}, "standard_errors_of_sampling": {"electron_barrier_ev": 0.105, "hole_barrier_ev": 0.09, "insulator_gap_ev": 0.07, "density_g_cm3": 0.036, "optical_permittivity": 0.028}, "partly_crystallised_but_counted_with_the_rest": {"stacks": "0 of 10", "cells_of_the_glass": "1 of 6"}, "definitions": "The barrier for holes is the channel's valence edge less the insulator's, and that for electrons is the insulator's conduction edge less the channel's. By our own rule, the glass's valence edge passes over one filled level for every 20 anions, which in oxides usually puts it 0.2 to 0.7 eV under the highest, and with nitrogen can put it further. Its conduction edge passes over up to as many empty levels that are spread over fewer than ten atoms.", "run_times": ["r²SCAN and HSE06 on the channel's crystal in our DFT code (4 atoms): 11 s on 16 vCPUs (Intel Xeon).", "melt, quench and vibrations of the glass with PET-MAD, 6 runs (99 atoms): 992 to 1,340 s each on 4 vCPUs (Intel Xeon).", "r²SCAN relaxation of the glass in our DFT code, 6 runs (99 atoms): 78 to 622 s each on 16 vCPUs (AMD EPYC, Intel Xeon).", "levels of the glass in our DFT code, once with HSE06 and twice with dielectric-dependent PBE0, 6 runs (99 atoms): 232 to 508 s each on 16 vCPUs (AMD EPYC, Intel Xeon).", "melt and quench of the insulator on the channel with PET-MAD, 10 runs (287 atoms): 849 to 1,214 s each on 16 vCPUs (AMD EPYC, Intel Xeon).", "r²SCAN relaxation of the stack in our DFT code, 10 runs (377 atoms): 338 to 1,812 s each on 16 vCPUs (AMD EPYC, Intel Xeon)."]}